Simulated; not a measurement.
{"formula": "Cs2SrCeSe4", "space_group": "P2/m", "property": "spin–orbit splittings at the band edges", "method": {"name": "r²SCAN with spin–orbit coupling", "program": "dft", "known_error": "In our tests on 11 semiconductors with no atom heavier than tellurium, r²SCAN's split-off energies were typically 5% under the measured ones (in Carrier and Wei, arXiv:cond-mat/0403409), while its gaps are usually too narrow, and its spin splittings have had only one test against measurement (Sakano et al., arXiv:1205.3005)."}, "notes": ["The bands, and so the gap, were made self-consistent with spin–orbit coupling, with no atom moved.", "The crystal has an inversion, which with time reversal keeps every level twofold, so no band's spins are split.", "Coordinates of k are in the reciprocal axes of the conventional cell.", "The remaining notes are on the crystal's structure and ground state.", "r²SCAN leaves the 4f electron of trivalent Ce at the Fermi level, which can make an insulator a metal. A partly filled 4f shell has several states in r²SCAN, and a calculation can end in one that is up to 0.1 eV per atom above the lowest."], "caution": "The crystal's structure or ground state is in some doubt; see the notes after the results.", "values": {"r²SCAN_gap_without_the_coupling_eV": 0.87, "r²SCAN_gap_with_the_coupling_eV": 0.72, "valence_top_at": "zone-boundary point k = (0.5, 0, −0.5)", "conduction_bottom_at": "zone-boundary point k = (0.5, 0.5, 0)", "valence_spin_splitting_meV": 0, "valence_spin_splitting_coefficient_α_eV_Å": 0, "conduction_spin_splitting_meV": 0, "conduction_spin_splitting_coefficient_α_eV_Å": 0}, "structure": {"cell": {"a": 7.624, "b": 4.413, "c": 8.661, "beta": 106.98}, "sites": [["Cs", "1a", 0, 0, 0], ["Cs", "1e", 0.5, 0.5, 0], ["Sr", "1f", 0, 0.5, 0.5], ["Ce", "1g", 0.5, 0, 0.5], ["Se", "2m", 0.2562, 0, 0.6918], ["Se", "2n", 0.2894, 0.5, 0.3121]], "relaxed_in": "r²SCAN+rVV10", "starting_structure": "a calculated one from the Alexandria database"}, "ground_state": {"method": "r²SCAN+rVV10", "program": "dft", "energy_above_hull_meV_per_atom": 21, "magnetic_order": "none"}, "notes_on_the_results": {"notes": ["Without the coupling, neither edge is a threefold level that lies clear of the other bands, so no split-off energy is given.", "The remaining notes are on the crystal's structure and ground state.", "At its size, the gap in r²SCAN+rVV10 is typically 20 to 40% too narrow, by our tests, and can be under half the real one.", "Its Ce comes out tetravalent, with no moment, which is doubtful in a compound without N, O, F or Cl: in our tests Ce was trivalent in all 30 such compounds that had a gap and a measured structure, though most of their formulas ask for that. So the real crystal, if it exists, may have moments on Ce, and then a narrower gap or none, whatever the method's usual error."]}, "run_times": {"this_property": ["r²SCAN single point, 2 runs (8 atoms): 7 s (36 k-points) and 12 s (140 k-points) on 4 vCPUs (AMD EPYC).", "r²SCAN single point with band energies (8 atoms, 80 k-points, bands at 159 k-points): 14 s on 16 vCPUs (Intel Xeon).", "r²SCAN single point with band energies, 2 runs (8 atoms, 80 k-points): 12 s (bands at 20 k-points) and 16 s (bands at 42 k-points) on 4 vCPUs (AMD EPYC).", "r²SCAN+SOC single point with band energies (8 atoms, 54 k-points, with a search for the band edges over many further k-points): 9 s on 16 vCPUs (AMD EPYC).", "Together these used 9.3 vCPU-minutes."]}}